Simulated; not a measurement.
{"formula": "Mg6MnSe8", "space_group": "Fm-3m", "property": "electric field gradients and quadrupole couplings", "method": {"name": "r²SCAN", "program": "dft", "known_error": "In our tests on 74 crystals, none a known magnet or with a U, 83 quadrupole couplings lay typically 10% from the measured ones, but small ones can be far off, and in four salts with nearly degenerate d orbitals Fe's Mössbauer splittings were mostly 1.6 to 3 times too large."}, "notes": ["The gradients are for atoms at rest. Vzz is the tensor's principal value of largest size. A coupling is the size of eQVzz/h, for the isotope's tabulated quadrupole moment Q (Stone, IAEA, INDC(NDS)-0833, 2021). A site's number counts its element's sites in the structure's order.", "The gradients are those of the magnetic state, whose order, uneven filling of the orbitals or slight distortion can give a site a gradient or an asymmetry that the structure's symmetry forbids. Where it makes a site's atoms differ, the largest is given. An NQR line leaves out the hyperfine field of that order, which would split it.", "The remaining notes are on the crystal's structure and ground state.", "r²SCAN can choose the wrong magnetic order, or give one to a crystal that really has none."], "caution": "The crystal's structure or ground state is in some doubt; see the notes after the results.", "structure": {"cell": {"a": 10.858}, "sites": [["Mg", "24d", 0, 0.25, 0.25], ["Mn", "4a", 0, 0, 0], ["Se", "8c", 0.25, 0.25, 0.25], ["Se", "24e", 0.2344, 0, 0]], "relaxed_in": "r²SCAN", "starting_structure": "a calculated one from the Alexandria database"}, "values": {"sites": {"Mg": {"Vzz_1e21_V_per_m2": 0.183, "asymmetry": 0.4, "Vzz_axis": "along ⟨110⟩", "isotope": "25Mg", "quadrupole_coupling_size_MHz": 0.881, "highest_NQR_line_MHz": 0.257}, "Mn": {"Vzz_1e21_V_per_m2": 0.016, "asymmetry": 0.0, "isotope": "55Mn", "quadrupole_coupling_size_MHz": 0.124, "highest_NQR_line_MHz": 0.037}, "Se1": {"Vzz_1e21_V_per_m2": 0.031, "asymmetry": 0.0}, "Se2": {"Vzz_1e21_V_per_m2": 17.0, "asymmetry": 0.0}}}, "ground_state": {"method": "r²SCAN", "program": "dft", "energy_above_hull_meV_per_atom": 29, "magnetic_order": "antiferromagnetic"}, "notes_on_the_results": {"notes": ["The remaining notes are on the crystal's structure and ground state.", "Without a U, the gap in r²SCAN of a compound with moments on an open d shell can be several times too narrow."]}, "run_times": {"this_property": ["r²SCAN single point with electric field gradients (30 atoms, 64 k-points, spin-polarised): 47 s on 16 vCPUs (AMD EPYC)."]}}